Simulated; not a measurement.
{"formula": "Cs2CrCl4F2", "space_group": "C2/m", "property": "refractive index and optical absorption", "method": {"name": "r²SCAN+U+rVV10 by independent particles, moved to HSE06's gap, without excitons, local fields, phonons or spin–orbit coupling", "program": "dft", "known_error": "We have no test on magnets, and in our tests on 54 other crystals with direct gaps over 1.2 eV, it missed the refractive index measured below the gap by 3% on average."}, "notes": ["HSE06 can hold up moments and open a false gap in a compound that is really a metal, as many with one d electron or a mixed valence are.", "The onsets share the error of HSE06's gap. In our tests on 44 magnetic insulators of 3d metals, HSE06 missed the measured gap, mostly an edge of absorption, by 0.7 eV on average, and was usually too wide.", "The remaining notes are on the crystal's structure and ground state.", "In our tests on five chlorides and bromides, the gap in r²SCAN with a U was up to 1.5 eV too narrow. We have tested no fluoride, whose gap may be several eV too narrow.", "r²SCAN+U+rVV10 can choose the wrong magnetic order, or give one to a crystal that really has none."], "caution": "Some of these results are doubtful; see the notes after them.", "structure": {"cell": {"a": 11.605, "b": 6.987, "c": 5.718, "beta": 100.99}, "sites": [["Cs", "4i", 0.3302, 0, 0.6643], ["Cr", "2a", 0, 0, 0], ["Cl", "8j", 0.09, 0.2351, 0.8129], ["F", "4i", 0.1237, 0, 0.2431]], "relaxed_in": "r²SCAN+U+rVV10 (U = 1 eV on Cr)", "starting_structure": "a calculated one from the Alexandria database"}, "values": {"refractive_index_at_long_wavelengths": 1.83, "electronic_permittivity": 3.35, "refractive_index_at_589_nm": 2.0, "refractive_index_at_589_nm_by_polarisation": {"at 40° from a": 1.84, "at 29° from c": 2.04, "along b": 2.11}, "birefringence_at_long_wavelengths": 0.133, "birefringence_at_589_nm": 0.269, "abbe_number": null, "onset_of_direct_absorption_at_1_per_μm_eV": 2.02, "onset_above_band_gap_eV": 0.14, "onset_of_direct_absorption_at_10_per_μm_eV": 2.58, "direct_absorption_at_589_nm_per_μm": 1.9, "efficiency_of_an_ideal_solar_cell_0.5_μm_thick_by_direct_absorption_percent": 20.0}, "ground_state": {"method": "r²SCAN+U+rVV10", "program": "dft", "energy_above_hull_meV_per_atom": 84, "magnetic_order": "ferromagnetic", "kind_of_order_is_decided_in_this_method": false}, "notes_on_the_results": {"notes": ["Every transition is moved up by 1.30 eV, which makes the least direct gap 1.94 eV, as in HSE06. The band gap in HSE06 is 1.87 eV, and without a phonon or the flip of a spin nothing is absorbed between the two.", "The transition across r²SCAN+U+rVV10's least direct gap, at Γ, is forbidden or nearly so: its Kane energy 2|p|²/m is under 0.01 eV. No transition at that point up to 3.0 eV higher has a mean Kane energy of 1 eV.", "Some polarisation reaches 1 per μm at 1.99 eV, and at 2.29 eV all of them do, a spread of 0.30 eV. The first polarisation lies along b and the last nearly perpendicular to the ab plane, 90° apart.", "Up to 9 eV, the mean ε₂, smoothed by 0.1 eV, has 5 peaks, of which the lowest in energy and the most prominent are 1.2 at 2.6 eV, 3.5 at 5.3 eV, 2.4 at 6.3 eV and 2.3 at 8.1 eV.", "Light of 589 nm lies above the direct gap, so the index there is the real part of a complex one, which we haven't tested and which can change fast with the wavelength. The mean index rises by 0.0767 from 656 to 486 nm, for an Abbe number of 13.0, which doesn't count, since the crystal absorbs at or near those wavelengths.", "Sunlight (AM1.5G) offers 17.7 mA/cm² above the band gap of 1.87 eV, of which a film 500 nm thick on a mirror, with no reflection at its front, absorbs 13.9 by direct transitions. With only the radiative loss of a perfect absorber with that gap, a film's efficiency would be 20.0%. That is as uncertain as the absorption near the edge.", "The shift exceeds the gap that it corrects, so the strength of the absorption near the edge is uncertain. Where that absorption is strong, the index is uncertain too, even at long wavelengths. In a magnet one shift for all transitions is crude, and those within an ion's own shell, which colour many such crystals, are missing.", "The remaining notes are on the crystal's structure and ground state.", "The magnetic order is undecided, since the lowest states are too close to rank with confidence.", "The gap depends on the order: in r²SCAN+U+rVV10 and on the same k-points, another state, with opposed spins and no net moment, has a gap that is 0.06 eV wider."]}, "run_times": {"this_property": ["HSE06 single point with band energies (9 atoms, 36 k-points, bands at 5 k-points, spin-polarised): 27 s on 16 vCPUs (Intel Xeon).", "r²SCAN+U+rVV10 single point with independent-particle optics (9 atoms, 252 k-points, 85 bands, k·p interpolation between the k-points, spin-polarised): 48 s on 16 vCPUs (Intel Xeon).", "r²SCAN+U+rVV10 single point with independent-particle optics (9 atoms, 252 k-points, 1 k-point for the optics, 20 empty bands, spin-polarised): 42 s on 16 vCPUs (Intel Xeon).", "Together these used 31 vCPU-minutes."]}}